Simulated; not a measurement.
{"formula": "Sr5In2Ge", "space_group": "I4/mcm", "property": "electric field gradients and quadrupole couplings", "method": {"name": "r²SCAN", "program": "dft", "known_error": "In our tests on 74 crystals, none a known magnet or with a U, 83 quadrupole couplings lay typically 10% from the measured ones, but small ones can be far off, and in four salts with nearly degenerate d orbitals Fe's Mössbauer splittings were mostly 1.6 to 3 times too large."}, "notes": ["The gradients are for atoms at rest. Vzz is the tensor's principal value of largest size. A coupling is the size of eQVzz/h, for the isotope's tabulated quadrupole moment Q (Stone, IAEA, INDC(NDS)-0833, 2021). A site's number counts its element's sites in the structure's order.", "Spin–orbit coupling is left out, which can move the gradients at and beside In. In our tests it moved some heavy elements' by next to nothing, and Bi's in Bi₂Se₃ by over half.", "The gradients are those of the magnetic state, whose order, uneven filling of the orbitals or slight distortion can give a site a gradient or an asymmetry that the structure's symmetry forbids. Where it makes a site's atoms differ, the largest is given. An NQR line leaves out the hyperfine field of that order, which would split it."], "caution": "Some of these results are doubtful; see the notes after them.", "values": {"sites": {"Sr1": {"Vzz_1e21_V_per_m2": 5.42, "asymmetry": 0.0, "isotope": "87Sr", "quadrupole_coupling_size_MHz": 40.0, "highest_NQR_line_MHz": 6.66}, "Sr2": {"Vzz_1e21_V_per_m2": 1.62, "asymmetry": 0.44, "isotope": "87Sr", "quadrupole_coupling_size_MHz": 12.0, "highest_NQR_line_MHz": 1.97}, "In": {"Vzz_1e21_V_per_m2": -6.95, "asymmetry": 0.52, "Vzz_axis": "at right angles to c (towards a neighbouring In)", "isotope": "115In", "quadrupole_coupling_size_MHz": 130, "highest_NQR_line_MHz": 21.1}, "Ge": {"Vzz_1e21_V_per_m2": 1.42, "asymmetry": 0.0, "isotope": "73Ge", "quadrupole_coupling_size_MHz": 6.74, "highest_NQR_line_MHz": 1.12}}}, "structure": {"cell": {"a": 8.497, "c": 16.46}, "sites": [["Sr", "4c", 0, 0, 0], ["Sr", "16l", 0.1785, 0.6785, 0.1491], ["In", "8h", 0.3838, 0.8838, 0], ["Ge", "4a", 0, 0, 0.25]], "relaxed_in": "r²SCAN", "starting_structure": "a guess, made by putting other elements into a known structure and scaling its cell"}, "ground_state": {"method": "r²SCAN", "program": "dft", "energy_above_hull_meV_per_atom": 84, "magnetic_order": "ferromagnetic", "kind_of_order_is_decided_in_this_method": false}, "notes_on_the_results": {"notes": ["By Löwdin's projections, In's p orbital along the axis of Vzz holds 0.81 electrons, and the two across it 0.83 each on average. These counts move charge from anions to cations, so they compare only between sites with like neighbours, and to about 0.03 electron. In our tests an imbalance of under 0.2 electron followed the gradient poorly.", "At Sr1, Sr2 and Ge, a coarser mesh of k-points may change the gradient by up to a quarter, or by 0.04 × 10²¹ V/m² where it is small.", "The remaining notes are on the crystal's structure and ground state.", "The magnetic order is undecided, since the lowest states are too close to rank with confidence. DFT often gives a metal weak moments that the real one lacks, so this one's may not be real."]}, "run_times": {"this_property": ["r²SCAN single point with electric field gradients, 2 runs (16 atoms, spin-polarised): 55 s (147 k-points) and 2.0 min (392 k-points) on 16 vCPUs (AMD EPYC).", "r²SCAN single point (16 atoms, 147 k-points, spin-polarised): 50 s on 16 vCPUs (AMD EPYC).", "Together these used 60 vCPU-minutes."]}}